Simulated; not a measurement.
{"material": "amorphous SiO₂/largely crystalline HfO₂ with an oxide layer of 50% Ce and 50% Gd, at 10.9×10¹⁴ cations/cm²", "family": "thinner and thicker dipole layers between amorphous silica and largely crystalline hafnia", "design": {"dopant": "Ce", "codopant": "Gd", "share": 50, "cations": 12}, "added_cations_1e14_per_cm2": {"Ce": 5.44, "Gd": 5.44}, "method": "Learned potentials made this structure. NEP89 quenched the two films, and PET-MAD relaxed them, and then, with every mass set to 25 u, melted the middle of the stack at 5000 K, held it at 3200 K for 4.5 ps, cooled it to 1400 K in 9 ps and then to 100 K, and relaxed it. r²SCAN in VASP at 420 eV (PAW, Γ point, dipole correction) then relaxed it for up to 12 steps, towards 0.12 eV/Å. Atoms tagged 0 stayed where the potentials put them, and those tagged 2 moved as one body. A threshold shift is the vacuum step of a blank, which is the same stack with a layer of HfO₂, less this stack's. The learned potential is poor for open 4f shells, so it melted Y in place of Gd, and only the DFT relaxation tells the two apart. There Gd is trivalent, with its 4f electrons held in the core, so their levels are left out of the gap. Our DFT code has no PAW file of Eu, Gd or Yb with 4f in the core, so VASP calculated these cells. The undoped ones are our DFT code's. The blank's layer has as many cations as this one. What HSE06 adds to the blank is taken from a blank with eight. No cell was tested for whether bonds still join the silica to the hafnia.", "check_against_measurements": "At this dose the method failed its check. With La, Al and Y, mean shifts from the blank were 0.37 V off, where predicting no shift gives 0.29, though the three came out in the measured order. From the stack with no layer, which wasn't the check's zero, they were 0.20 V off. The measured values were interpolated or scaled from other doses, and the other elements and quantities are unchecked at this one. No measured shift was compared for Ce. Measured with Gd alone, in other stacks: about −0.35 V from a cap of unknown dose, though +0.11 V without the gate's silicon overlayer (Caraveo-Frescas et al., Applied Physics Letters, 2012).", "limits": "There is no silicon channel, gate metal or fixed charge, and the layer was put at the interface by hand. The potentials have no explicit long-range electrostatics. PET-MAD's energies favour large dipoles more than r²SCAN's do, so it probably exaggerates differences between layers. The slab's free faces can set its gap. The melt's height is fixed by an assumed volume for each oxide, which the added thickness mostly repeats.", "note": "This is one small glass. Its step scatters from glass to glass by 0.6 to 1.2 V, depending on the layer, so only the mean of many is a prediction. A state's shares are of its weight inside VASP's PAW spheres, and another division would give other shares.", "zero_of_the_shifts": "The blank only adds HfO₂ to HfO₂, which should shift nothing, yet its vacuum step lies 0.41 ± 0.05 V from that of the stack with no layer, for an unknown cause. So the zero of these shifts is unsure by about that much, and those from the blank were mostly more negative than the measured ones.", "threshold_shift_of_all_cells_V": {"mean": -0.702, "standard_error": 0.07, "cells": 125, "mean_from_the_stack_with_no_layer": -0.285}, "r2SCAN": {"vacuum_step_hafnia_less_silica_eV": -0.868, "slab_gap_eV": 1.522, "highest_filled_state_shares": {"Si": 0.0, "O": 0.87, "Hf": 0.05, "Gd": 0.07, "Ce": 0.01}, "lowest_empty_state_shares": {"Si": 0.0, "O": 0.01, "Hf": 0.0, "Gd": 0.0, "Ce": 0.99}, "threshold_shift_V": -0.756, "largest_force_left_eV_per_angstrom": 0.517, "dopants": {"Ce": {"effective_coordination_number": 4.74, "oxygen_bond_angstrom": 2.214, "share_of_its_oxygens_on_Si": 0.38, "share_of_its_oxygens_on_Hf": 0.59}, "Gd": {"effective_coordination_number": 6.14, "oxygen_bond_angstrom": 2.324, "share_of_its_oxygens_on_Si": 0.35, "share_of_its_oxygens_on_Hf": 0.61}}, "Si_O_Si_bridges": 39, "oxygens_on_one_Si": 18, "O_O_bonds": 0}, "structure_from_the_learned_potentials": {"cell_angstrom": [10.5, 10.5, 31.0], "elements": "Si Si O O O O Si Si O Si Si Si O O Si O O O O O Si Si Si O Si Si O O Si Si O Si O O O O O Si Si O O O O O O O O O O O Si O Si O O O Si O O O Si O O O O O O O O Si Si O O O O O Hf Hf Hf O O O Hf O O O O O Hf O Hf O Hf O O O O Hf O O Hf O Hf Hf Hf O O Hf Hf O Hf O O O O O Hf O O O O O Hf Hf Hf O Hf O Hf O O O O O O Hf O O O O O Hf O Hf Gd Ce Gd O O O O Gd O O O O Ce O Ce O O O O Gd Ce O O O O Ce O O Ce Gd O O Gd", "tags": "111011101000100000101010100111110001000011100110010010100101111001100101112111111212122221212121122212221112112222121112212121122211112222221121111111111111111111111111111111111", "positions_angstrom": [[8.076, 6.728, 14.292], [8.216, 1.015, 9.322], [1.862, 5.715, 9.65], [2.651, 1.291, 7.303], [0.23, 9.54, 12.198], [8.862, 8.577, 19.261], [0.212, 0.186, 11.084], [8.625, 1.405, 6.194], [8.227, 5.124, 14.423], [2.862, 2.906, 7.234], [1.826, 6.92, 8.586], [10.411, 3.842, 6.144], [8.192, 5.176, 11.383], [6.499, 3.457, 7.467], [7.624, 4.631, 7.511], [4.256, 3.054, 6.312], [7.015, 5.874, 6.687], [8.949, 10.359, 5.771], [8.139, 7.362, 12.73], [7.37, 8.236, 5.645], [10.432, 9.098, 18.863], [3.783, 0.12, 7.341], [2.775, 4.44, 10.011], [3.461, 9.398, 6.31], [7.553, 6.685, 11.362], [7.291, 8.768, 8.852], [8.755, 1.414, 7.837], [0.553, 4.576, 15.456], [0.402, 3.187, 11.538], [8.393, 3.988, 10.254], [0.321, 3.385, 19.62], [0.6, 4.074, 17.042], [2.096, 7.242, 5.44], [6.136, 8.044, 7.962], [7.091, 1.838, 5.708], [5.379, 3.916, 15.698], [9.135, 4.276, 7.057], [0.604, 6.722, 5.928], [6.324, 7.329, 6.498], [3.176, 3.6, 8.692], [0.231, 1.626, 11.819], [5.946, 6.543, 11.624], [3.237, 2.904, 14.194], [7.843, 4.937, 9.075], [9.776, 2.42, 5.562], [7.618, 7.843, 10.19], [1.644, 8.313, 9.363], [1.421, 3.504, 6.727], [3.222, 7.095, 7.763], [7.79, 2.437, 10.091], [3.409, 7.758, 6.285], [8.639, 8.682, 7.893], [5.088, 5.183, 11.979], [4.869, 7.239, 5.776], [3.356, 8.982, 11.274], [10.0, 7.893, 5.663], [8.78, 8.806, 6.244], [1.577, 0.188, 10.179], [7.026, 10.352, 9.1], [5.921, 3.853, 12.209], [7.557, 9.5, 18.826], [4.097, 4.983, 10.713], [9.992, 3.706, 10.301], [5.224, 0.85, 7.116], [3.758, 9.966, 8.802], [0.055, 3.842, 12.96], [4.248, 5.549, 13.324], [0.204, 5.249, 5.307], [0.657, 6.54, 7.545], [2.664, 9.494, 9.922], [5.748, 2.313, 6.595], [9.372, 0.241, 10.145], [3.712, 7.907, 19.732], [7.591, 0.462, 19.55], [7.946, 2.591, 25.687], [9.282, 7.474, 15.107], [5.837, 3.975, 17.983], [2.289, 7.949, 21.339], [4.999, 5.802, 15.382], [0.803, 8.105, 19.844], [3.982, 8.524, 14.144], [2.696, 6.096, 25.681], [6.417, 0.466, 16.108], [10.387, 2.594, 25.63], [3.756, 9.29, 21.887], [7.948, 6.09, 25.682], [2.689, 9.595, 25.685], [10.341, 7.847, 23.674], [9.092, 7.843, 25.26], [6.359, 9.622, 22.045], [6.505, 9.591, 24.16], [6.302, 2.18, 22.046], [9.093, 0.84, 25.262], [3.733, 6.569, 21.856], [7.618, 4.338, 23.871], [5.774, 1.917, 17.297], [6.224, 8.713, 19.373], [3.839, 0.842, 25.26], [5.091, 0.841, 23.676], [7.62, 0.839, 23.874], [0.29, 0.701, 21.459], [5.092, 7.84, 23.673], [3.839, 7.844, 25.257], [3.842, 4.343, 25.262], [7.59, 0.771, 21.526], [1.092, 9.404, 22.12], [3.817, 3.592, 18.169], [1.256, 6.096, 24.154], [4.301, 9.551, 18.616], [2.416, 4.728, 20.452], [6.506, 6.09, 24.159], [7.619, 7.842, 23.872], [5.091, 4.341, 23.677], [10.343, 0.842, 23.674], [1.04, 2.624, 22.073], [10.388, 6.095, 25.627], [0.478, 4.477, 21.327], [1.592, 2.807, 17.228], [5.252, 9.406, 16.883], [2.369, 7.846, 23.866], [2.37, 0.845, 23.869], [7.443, 3.594, 18.923], [6.504, 2.588, 24.16], [3.319, 9.488, 15.833], [1.253, 9.596, 24.155], [1.083, 6.37, 22.05], [4.222, 0.822, 21.685], [10.383, 9.596, 25.63], [1.256, 2.594, 24.157], [2.694, 2.595, 25.686], [1.381, 6.586, 13.717], [7.225, 2.026, 14.815], [7.86, 9.968, 17.276], [5.722, 0.379, 12.413], [5.13, 9.591, 25.628], [9.092, 4.34, 25.258], [5.136, 2.591, 25.634], [5.138, 6.095, 25.633], [7.941, 9.591, 25.693], [2.37, 4.344, 23.871], [5.119, 5.023, 19.751], [4.445, 4.719, 21.515], [10.342, 4.34, 23.672], [5.318, 7.91, 21.421], [3.339, 5.979, 18.376], [2.41, 2.574, 19.538], [1.986, 8.466, 12.914], [2.28, 0.764, 20.748], [4.768, 0.54, 19.834], [1.956, 3.602, 11.166], [6.305, 6.272, 22.015], [9.021, 2.272, 18.901], [0.107, 8.821, 17.291], [1.476, 9.189, 14.977], [5.346, 5.923, 17.344], [3.096, 0.318, 17.443], [5.829, 9.079, 13.123], [9.902, 1.175, 15.18], [9.555, 9.719, 15.308], [3.806, 2.782, 21.407], [0.004, 0.16, 19.372], [6.517, 7.058, 14.678], [4.614, 0.622, 15.05], [5.412, 2.278, 13.545], [9.075, 3.215, 14.791], [7.371, 9.798, 14.579], [2.957, 8.008, 17.136], [9.097, 9.804, 21.767], [9.564, 3.481, 17.062], [2.121, 4.643, 13.808], [9.161, 1.921, 21.154], [3.031, 5.696, 15.76], [9.396, 7.629, 21.56], [3.62, 2.315, 16.346], [1.1, 5.467, 17.757], [9.345, 5.683, 21.033], [1.06, 6.995, 16.033]]}, "structure_after_r2SCAN": {"cell_angstrom": [10.5, 10.5, 31.0], "elements": "Si Si O O O O Si Si O Si Si Si O O Si O O O O O Si Si Si O Si Si O O Si Si O Si O O O O O Si Si O O O O O O O O O O O Si O Si O O O Si O O O Si O O O O O O O O Si Si O O O O O Hf Hf Hf O O O Hf O O O O O Hf O Hf O Hf O O O O Hf O O Hf O Hf Hf Hf O O Hf Hf O Hf O O O O O Hf O O O O O Hf Hf Hf O Hf O Hf O O O O O O Hf O O O O O Hf O Hf Gd Ce Gd O O O O Gd O O O O Ce O Ce O O O O Gd Ce O O O O Ce O O Ce Gd O O Gd", "tags": "111011101000100000101010100111110001000011100110010010100101111001100101112111111212122221212121122212221112112222121112212121122211112222221121111111111111111111111111111111111", "positions_angstrom": [[8.033, 6.863, 14.332], [8.2, 1.035, 9.322], [1.846, 5.707, 9.636], [2.651, 1.291, 7.303], [0.189, 9.569, 12.153], [8.752, 8.822, 19.338], [0.208, 0.226, 11.057], [8.625, 1.405, 6.194], [8.185, 5.265, 14.473], [2.862, 2.906, 7.234], [1.826, 6.92, 8.586], [10.411, 3.842, 6.144], [8.203, 5.243, 11.38], [6.499, 3.457, 7.467], [7.624, 4.631, 7.511], [4.256, 3.054, 6.312], [7.015, 5.874, 6.687], [8.949, 10.359, 5.771], [8.1, 7.45, 12.758], [7.37, 8.236, 5.645], [10.326, 9.328, 18.949], [3.783, 0.12, 7.341], [2.771, 4.449, 10.01], [3.461, 9.398, 6.31], [7.552, 6.744, 11.381], [7.291, 8.768, 8.852], [8.755, 1.414, 7.837], [0.522, 4.675, 15.478], [0.398, 3.215, 11.556], [8.378, 4.016, 10.275], [0.168, 3.634, 19.715], [0.499, 4.25, 17.084], [2.096, 7.242, 5.44], [6.136, 8.044, 7.962], [7.091, 1.838, 5.708], [5.273, 4.073, 15.678], [9.135, 4.276, 7.057], [0.604, 6.722, 5.928], [6.324, 7.329, 6.498], [3.176, 3.6, 8.692], [0.258, 1.653, 11.825], [5.942, 6.611, 11.61], [3.11, 3.046, 14.228], [7.843, 4.937, 9.075], [9.776, 2.42, 5.562], [7.636, 7.879, 10.198], [1.653, 8.316, 9.36], [1.421, 3.504, 6.727], [3.222, 7.095, 7.763], [7.775, 2.46, 10.09], [3.409, 7.758, 6.285], [8.639, 8.682, 7.893], [5.076, 5.269, 11.969], [4.869, 7.239, 5.776], [3.36, 9.028, 11.281], [10.0, 7.893, 5.663], [8.78, 8.806, 6.244], [1.573, 0.208, 10.152], [7.026, 10.352, 9.1], [5.939, 3.952, 12.184], [7.445, 9.743, 18.915], [4.077, 5.034, 10.714], [9.976, 3.717, 10.322], [5.224, 0.85, 7.116], [3.758, 9.966, 8.802], [0.028, 3.892, 12.965], [4.245, 5.648, 13.322], [0.204, 5.249, 5.307], [0.657, 6.54, 7.545], [2.661, 9.508, 9.92], [5.748, 2.313, 6.595], [9.366, 0.283, 10.137], [3.598, 8.148, 19.844], [7.437, 0.687, 19.664], [7.776, 2.842, 25.748], [9.218, 7.638, 15.156], [5.713, 4.177, 18.063], [2.143, 8.186, 21.433], [4.921, 5.954, 15.403], [0.689, 8.333, 19.922], [3.995, 8.664, 14.23], [2.526, 6.346, 25.742], [6.337, 0.681, 16.174], [10.218, 2.845, 25.691], [3.591, 9.518, 22.001], [7.778, 6.34, 25.743], [2.52, 9.846, 25.746], [10.172, 8.097, 23.734], [8.923, 8.094, 25.321], [6.219, 9.851, 22.12], [6.336, 9.842, 24.221], [6.185, 2.454, 22.129], [8.924, 1.091, 25.323], [3.576, 6.794, 21.928], [7.449, 4.588, 23.931], [5.7, 2.132, 17.348], [6.118, 8.929, 19.427], [3.67, 1.093, 25.321], [4.922, 1.092, 23.736], [7.451, 1.089, 23.935], [0.138, 0.946, 21.545], [4.923, 8.091, 23.734], [3.67, 8.095, 25.318], [3.672, 4.594, 25.322], [7.43, 1.022, 21.628], [0.93, 9.648, 22.188], [3.714, 3.794, 18.22], [1.086, 6.347, 24.215], [4.212, 9.739, 18.68], [2.269, 4.948, 20.557], [6.336, 6.341, 24.22], [7.45, 8.093, 23.933], [4.922, 4.592, 23.738], [10.174, 1.093, 23.735], [0.879, 2.877, 22.145], [10.219, 6.346, 25.688], [0.31, 4.729, 21.424], [1.45, 2.968, 17.36], [5.204, 9.622, 16.955], [2.2, 8.097, 23.927], [2.201, 1.096, 23.929], [7.304, 3.787, 18.994], [6.335, 2.839, 24.221], [3.29, 9.653, 15.894], [1.084, 9.846, 24.216], [0.915, 6.619, 22.124], [4.027, 1.042, 21.759], [10.214, 9.846, 25.69], [1.087, 2.845, 24.218], [2.525, 2.846, 25.747], [1.279, 6.745, 13.75], [7.174, 2.18, 14.871], [7.795, 10.264, 17.38], [5.704, 0.511, 12.52], [4.961, 9.842, 25.688], [8.923, 4.59, 25.318], [4.967, 2.842, 25.695], [4.969, 6.346, 25.694], [7.772, 9.842, 25.754], [2.201, 4.595, 23.931], [4.98, 5.227, 19.824], [4.323, 4.962, 21.605], [10.173, 4.591, 23.732], [5.15, 8.156, 21.522], [3.224, 6.157, 18.46], [2.266, 2.868, 19.652], [1.965, 8.614, 12.96], [2.126, 1.026, 20.853], [4.613, 0.701, 19.942], [1.95, 3.634, 11.176], [6.128, 6.512, 22.09], [8.901, 2.476, 18.947], [0.006, 9.044, 17.372], [1.449, 9.351, 15.047], [5.245, 6.078, 17.359], [3.016, 0.461, 17.491], [5.839, 9.206, 13.215], [9.868, 1.345, 15.298], [9.486, 9.878, 15.452], [3.693, 3.011, 21.469], [-0.11, 0.384, 19.466], [6.472, 7.207, 14.713], [4.548, 0.79, 15.134], [5.299, 2.464, 13.613], [9.053, 3.345, 14.828], [7.339, 9.95, 14.696], [2.936, 8.177, 17.197], [8.943, 10.052, 21.843], [9.446, 3.703, 17.079], [2.061, 4.802, 13.792], [9.009, 2.141, 21.235], [2.967, 5.856, 15.746], [9.264, 7.887, 21.636], [3.477, 2.476, 16.422], [0.993, 5.644, 17.788], [9.194, 5.935, 21.099], [0.998, 7.16, 16.047]]}, "run_times": ["melt and quench of 2 cells with the learned potential PET-MAD, 64 runs (177 atoms): 2,506 to 5,642 s each on 4 vCPUs (AMD EPYC, Intel Xeon).", "r²SCAN relaxation in VASP, 128 runs (177 atoms): 2,319 to 20,330 s each on 16 vCPUs (AMD EPYC, Intel Xeon).", "HSE06 single point in VASP, 4 runs (177 atoms): 1,984 to 5,320 s each on 16 vCPUs (AMD EPYC)."]}